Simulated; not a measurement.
{"step": "ScHI2* + H* → ScI2* + H2*", "face": "Al₃Sc(111)", "about": "Part of a network of reactions for the thermal atomic layer deposition of Al3Sc on itself. The slab was cut from the crystal at rev-vdW-DF2's lattice (a = 4.094 Å), and is 7.3 Å thick, with its lowest 50% of atoms held and Al and Sc outermost. In rev-vdW-DF2 it had the lowest surface energy of 9 endings of 5 low-index faces that aren't polar, each in its smallest cell, at chemical potentials midway between those of the film's equilibria with its two neighbouring solids. In rev-vdW-DF2's tests of this slab with Cl, CO and an adatom, a finer k-mesh than the energies' moved an energy of adsorption by up to 0.03 eV (2.3%), a wider cell (where the site was the same) by 0.04 eV (2.8%), and more held layers by 0.11 eV (7.6%), where the percentages are of those energies' mean size.", "method": "Plane-wave PAW DFT in our DFT code. rev-vdW-DF2 made the structures and vibrations, from starts that learned potentials proposed, and r²SCAN+rVV10, optB88-vdW and RPBE are single points on those structures. optB88-vdW is close kin to rev-vdW-DF2, so their agreement shows little, and RPBE has no dispersion, so it binds large fragments too weakly. A star marks what is adsorbed. Each fragment is alone in its cell on a clean face, where a film that grows is crowded and rough. Energies are electronic, with no zero-point energy unless they say so. The slab is Al48Sc16, with its lowest 32 atoms held, in a cell of 1.16 nm² by 22.5 Å, with a dipole correction. Its k-mesh is 2×2 shifted for structures and 3×3 shifted for energies, which are extrapolated from a Gaussian smearing of 0.2 eV. Each energy had a search for lower electronic states. rev-vdW-DF2's also tested for a magnet, and the other methods have spin only where it found one. Wavenumbers are with the slab held still, so by the reduced mass the stretch of a bond to one of its atoms is too low, by up to about half where that atom is much the lighter. Reactants and products are each at their lowest found, and apart, from runs that aren't among those timed here. For a metal complex that any cycle doses, a whole silane, H2, O2, O3 and N2O, that is only among the forms in which it lands from the gas. Atoms count as bonded within 1.22 times the sum of their covalent radii plus 0.1 Å, and hollows of different stacking aren't told apart.", "search": "The learned potential PET-MAD began 18 scans and 40 guesses with the bonds half made, and refined the lowest, which it also tried at 24 other places. Another learned potential climbed from 32 copies of the lowest tops. DFT tried 3 of the lowest paths, and a lower one may exist. Moves between sites and conformers are taken to be faster than the step. One calculator jumped between all these structures, which is the likely cause of any warning on its trajectory's energy.", "known_errors": ["Against 15 barriers of small molecules on Ru, Rh, Ir and NiAl, derived from measurements (three are those of functionals that match molecular beams, one of them RPBE), the mean absolute error was 0.41 eV (46% of the mean size) in rev-vdW-DF2, 0.50 (55%) in r²SCAN+rVV10, 0.35 (39%) in optB88-vdW and 0.16 (18%) in RPBE. On average rev-vdW-DF2 put the 7 from the gas 0.56 eV (77%) too low, the 5 splittings on the surface 0.29 eV (31%) too low and the 3 recombinations 0.28 eV (22%) too high. In rev-vdW-DF2, 29 differences between them of over 0.2 eV (0.87 on average) were 58% off, and 86% had the right sign. So rev-vdW-DF2 missed our pass mark (0.2 eV and 25%, with differences under 50% off and 85% right in sign). RPBE met it. Trends between faces are barely tested. No measured case had a halogen, a precursor or a large ligand, or was on Mo or a silicide.", "In all 26 whole reactions that were checked against tabulated enthalpies (of metal halides, carbonyls and RuO₄), all four methods put the way from the gaseous precursor to the film too far uphill, by a mean 1.6 to 1.9 eV a molecule (47% to 57% of the mean size). Their spread doesn't show this error, and how it's shared among the steps is unknown.", "A random 162 steps were searched again on PET-MAD alone, about three times as hard and from another seed. In rev-vdW-DF2 its top was over 0.1 eV lower (about 14% of a typical barrier) in 24, and that much higher in 11. Only 10 of the lower ones were converged saddles that lead to the products, and those were at most 0.5 eV lower.", "As a test of the program alone, VASP made r²SCAN+rVV10 single points on the same structures for 1099 steps of smaller fragments without spin. Its barriers differed from our DFT code's by a mean 0.004 eV (0.6% of their mean size), and by at most 0.03."], "outcome": "The top is a saddle that was converged on DFT's forces, with a negative curvature along its mode. DFT relaxations from its two sides gave the structures before and after it. Those could stop at 0.05 eV/Å, so either may be a shelf and no true minimum. It's the highest point of a path of several stages, not all of which DFT followed.", "top_above_the_reactants_eV": {"rev-vdW-DF2": 0.78, "r²SCAN+rVV10": 0.87, "optB88-vdW": 0.83, "RPBE": 0.75, "range": "0.12 eV, 15% of their mean size (0.09 eV without RPBE)"}, "reaction_energy_eV": {"rev-vdW-DF2": 0.53, "r²SCAN+rVV10": 0.61, "optB88-vdW": 0.55, "RPBE": 0.39, "range": "0.22 eV, 42% of their mean size (0.08 eV without RPBE)", "signs": "agree"}, "rates": {"about": "By transition-state theory, at kT/h over the highest in free energy of the top and the two sides, with no tunnelling, diffusion or count of equivalent paths. Where two fragments meet, a constant is per site, and is to be multiplied by both coverages. The adsorbate's atoms vibrate harmonically on a rigid slab, with imaginary modes and those under 50 cm⁻¹ raised to that, which understates the entropy of what is loosely bound.", "°C": [200, 300, 400], "forward": {"rev-vdW-DF2_zero_point_change_to_the_top_eV": -0.04, "rev-vdW-DF2_prefactor_over_the_top_at_300_°C_per_s": "1.2e+13", "log10_rate_constant_per_s": {"rev-vdW-DF2": [5.1, 6.5, 7.5], "r²SCAN+rVV10": [4.1, 5.7, 6.9], "optB88-vdW": [4.5, 6.1, 7.2], "RPBE": [5.4, 6.8, 7.8], "range": [1.3, 1.1, 0.9], "range_without_RPBE": [1.0, 0.8, 0.6]}}, "backward": {"rev-vdW-DF2_zero_point_change_to_the_top_eV": -0.09, "rev-vdW-DF2_prefactor_over_the_top_at_300_°C_per_s": "1.3e+12", "log10_rate_constant_per_s": {"rev-vdW-DF2": [10.4, 10.7, 10.9], "r²SCAN+rVV10": [10.3, 10.6, 10.8], "optB88-vdW": [10.2, 10.5, 10.7], "RPBE": [9.4, 9.8, 10.1], "range": [1.0, 0.9, 0.8], "range_without_RPBE": [0.2, 0.2, 0.2]}}}, "in_rev-vdW-DF2": {"apart": {"ScHI2*": "Sc to 3 Al; H to 1 Al and 1 Sc; I to 1 Sc (×2)", "H*": "H to 2 Al and 1 Sc", "ScI2*": "Sc to 3 Al; I to 1 Sc (×2)", "H2*": "H to 1 Sc (×2)"}, "along_the_path": {"before": {"eV_against_the_top_on_the_structures_mesh": -0.55, "parting_Sc1–H2_Å": 2.17, "forming_H2–H5_Å": 2.19, "bonded": "Sc to 3 Al and 1 Sc; H to 1 Al and 1 Sc (×2); I to 1 Sc (×2)"}, "top": {"eV_against_the_top_on_the_structures_mesh": 0.0, "parting_Sc1–H2_Å": 2.1, "forming_H2–H5_Å": 1.02, "bonded": "Sc to 3 Al and 1 Sc; H to 1 Sc (×2); I to 1 Sc (×2)"}, "after": {"eV_against_the_top_on_the_structures_mesh": -0.21, "parting_Sc1–H2_Å": 2.25, "forming_H2–H5_Å": 0.78, "bonded": "Sc to 3 Al; I to 1 Sc (×2)"}}, "at_the_top": {"bonds_to_the_slab_Å": {"Sc1–Al(s)": [2.81, 2.82, 2.89], "Sc1–Sc(s)": [3.68], "H2–Sc(s)": [2.09], "I3–Sc(s)": [3.02], "I4–Sc(s)": [3.03], "H5–Sc(s)": [2.27]}, "own_bonds_Å": {"Sc1–H2": 2.1, "Sc1–I3": 2.84, "Sc1–I4": 2.84, "Sc1–H5": 2.08}, "bader_charge_e": -0.52, "bader_charges_e": {"Sc1": 1.4, "H2": -0.32, "I3": -0.64, "I4": -0.64, "H5": -0.33}, "work_function_eV": {"clean": 4.43, "with_it": 4.5}, "d_band_centre_of_the_bonded_atoms_when_clean_eV": 1.95, "largest_move_of_a_slab_atom_Å": 0.27, "wavenumbers_cm-1": "550i 21 24 48 64 71 83 159 219 227 402 646 889 1168 1327", "structure_Å": "Sc1 0.00 0.00 2.03; H2 2.01 0.14 1.42; I3 -2.30 1.38 2.94; I4 0.23 -2.69 2.93; H5 1.85 0.95 2.03; Sc(s) 2.66 1.50 -0.03; Al(s) -0.17 1.62 -0.26; Al(s) 1.32 -0.98 -0.27; Al(s) -1.58 -0.94 -0.20; Sc(s) -3.02 1.54 0.02; Sc(s) -0.15 -3.42 0.01"}}, "run_times": ["a search for a fragment's poses with the learned potential PET-MAD (68 atoms): 359 s on 16 vCPUs (AMD EPYC).", "a search for a step's saddles with the learned potential PET-MAD (69 atoms): 1,273 s on 16 vCPUs (AMD EPYC).", "rev-vdW-DF2 search for a saddle and its ends in our DFT code, with the learned potential PET-MAD choosing the steps, 2 runs (69 atoms): 621 to 935 s each on 16 vCPUs (AMD EPYC).", "rev-vdW-DF2 relaxation of a slab in our DFT code (64 atoms): 17 s on 16 vCPUs (AMD EPYC).", "rev-vdW-DF2 single point on a slab in our DFT code, with a search for lower electronic states, 3 runs (64 to 69 atoms): 12 to 134 s each on 16 vCPUs (AMD EPYC).", "r²SCAN+rVV10 single point on a slab in our DFT code, with a search for lower electronic states, 2 runs (64 to 69 atoms): 69 to 93 s each on 16 vCPUs (AMD EPYC).", "optB88-vdW single point on a slab in our DFT code, with a search for lower electronic states, 2 runs (64 to 69 atoms): 29 to 32 s each on 16 vCPUs (AMD EPYC).", "RPBE single point on a slab in our DFT code, with a search for lower electronic states, 2 runs (64 to 69 atoms): 24 to 25 s each on 16 vCPUs (AMD EPYC).", "searches for saddles and their ends with a learned potential, and not DFT (69 atoms): 17 s on one shared H100.", "rev-vdW-DF2 force constants of an adsorbate by finite differences in our DFT code (69 atoms): 297 s on 16 vCPUs (AMD EPYC)."]}